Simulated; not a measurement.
{"formula": "Sr2IrNbO6", "space_group": "C2/m", "property": "Seebeck coefficient against doping and temperature", "of": {"carriers": "electrons"}, "method": {"name": "Boltzmann equation at a constant relaxation time, on HSE06's bands with spin–orbit coupling, as our own script fitted them to its levels and r²SCAN's", "program": "The DFT code and BoltzTraP2 26.3.1", "known_error": "In our only tests with gaps over 1 eV in r²SCAN, on three oxides and TiCoSb, whose gaps reach 2.2 eV, it fell short of all 14 measured coefficients, typically by a third."}, "notes": ["BoltzTraP2 interpolated the bands from 592 k-points that symmetry leaves distinct, and misses further points near the edges by about 1 meV.", "Each mass is that of one parabolic band with as many electrons and the same conductivity or Seebeck coefficient.", "The values without an axis are for grains of all orientations side by side. In so low a symmetry the axes are the conductivity's principal ones, which are found anew at each doping and temperature.", "While one sign of carrier conducts, the coefficient depends on how the relaxation time changes with energy, and not on its length. The second set of values has scattering in proportion to the density of states, which in doped crystals missed measurements by more, nearly always falling short, and sometimes had the wrong sign.", "The highest power factor is sought among the dopings of 10¹⁷ to 10²¹ per cm³ that give the coefficient the carriers' own sign, and leave the Fermi level within 0.5 eV of the gap.", "Doping only moves the Fermi level in the static crystal's bands, which is crude at 10²¹ per cm³. Phonon drag and polarons are left out, and whether the crystal can be so doped or so heated isn't calculated.", "The remaining notes are on the crystal's structure and ground state.", "In our tests on compounds of Rh, Ir, Pd, Pt or Au with oxygen or a halogen, the gap in r²SCAN was typically 30 to 50% narrower than HSE06's, which may itself be too wide.", "With spin–orbit coupling a gap in r²SCAN is usually too narrow, so it needn't be nearer the real one than the gap without."], "values": {"net_doping_per_cm3": [1e+18, 1e+19, 1e+20, 1e+21], "seebeck_coefficient_microvolt_per_K": {"300 K": [-600, -403, -215, -53], "600 K": [-678, -480, -284, -100], "900 K": [-723, -525, -327, -139]}, "seebeck_coefficient_with_scattering_by_density_of_states_microvolt_per_K": {"300 K": [-487, -296, -149, -27], "600 K": [-618, -421, -232, -59], "900 K": [-671, -472, -276, -89]}, "seebeck_coefficient_by_axis_microvolt_per_K": {"best conducting": {"300 K": [-593, -396, -210, -48], "600 K": [-671, -473, -276, -91], "900 K": [-713, -514, -317, -126]}, "second": {"300 K": [-612, -415, -224, -60], "600 K": [-690, -491, -294, -113], "900 K": [-738, -539, -342, -155]}, "third": {"300 K": [-611, -414, -223, -60], "600 K": [-689, -491, -294, -114], "900 K": [-738, -539, -342, -156]}}, "conductivity_over_relaxation_time_1e18_per_ohm_m_s": {"300 K": [0.045, 0.45, 4.4, 37], "600 K": [0.039, 0.39, 3.9, 32], "900 K": [0.032, 0.32, 3.1, 26]}, "conductivity_over_relaxation_time_by_axis_1e18_per_ohm_m_s": {"best conducting": {"300 K": [0.086, 0.85, 8.2, 65], "600 K": [0.071, 0.71, 7.0, 56], "900 K": [0.056, 0.56, 5.4, 44]}, "second": {"300 K": [0.025, 0.25, 2.5, 23], "600 K": [0.024, 0.24, 2.3, 21], "900 K": [0.02, 0.2, 2.0, 18]}, "third": {"300 K": [0.024, 0.24, 2.5, 22], "600 K": [0.023, 0.23, 2.3, 20], "900 K": [0.02, 0.2, 2.0, 17]}}, "fermi_level_above_the_conduction_band_bottom_eV": {"300 K": [-0.1, -0.04, 0.03, 0.17], "600 K": [-0.27, -0.15, -0.03, 0.15], "900 K": [-0.47, -0.29, -0.11, 0.11]}, "conductivity_mass_in_electron_masses": {"300 K": [0.63, 0.63, 0.64, 0.76], "600 K": [0.72, 0.72, 0.73, 0.87], "900 K": [0.88, 0.88, 0.9, 1.1]}, "seebeck_mass_in_electron_masses": {"300 K": [2.3, 2.3, 2.3, 1.8], "600 K": [2.1, 2.1, 2.1, 1.8], "900 K": [2.0, 2.0, 2.0, 1.8]}, "highest_power_factor_over_relaxation_time_1e10_W_per_m_K2_s": {"300 K": 22, "600 K": 42, "900 K": 54}, "doping_at_that_power_factor_per_cm3": {"300 K": 2e+20, "600 K": 4e+20, "900 K": 6e+20}, "seebeck_coefficient_at_that_power_factor_microvolt_per_K": {"300 K": -158, "600 K": -172, "900 K": -180}, "gap_of_these_bands_eV": 2.55}, "structure": {"cell": {"a": 9.752, "b": 5.603, "c": 5.676, "beta": 125.58}, "sites": [["Sr", "4i", 0.2512, 0, 0.7482], ["Ir", "2a", 0, 0, 0], ["Nb", "2d", 0, 0.5, 0.5], ["O", "4i", 0.2538, 0, 0.1992], ["O", "8j", 0.0286, 0.2524, 0.2833]], "relaxed_in": "r²SCAN", "starting_structure": "a calculated one, made by putting other elements into a structure from the Materials Project or the Crystallography Open Database and relaxing it with the learned potential PET-OMat"}, "ground_state": {"method": "r²SCAN", "program": "dft", "energy_above_hull_meV_per_atom": 4, "magnetic_order": "none"}, "notes_on_the_results": {"notes": ["The bands are r²SCAN's, corrected by a fit to HSE06's own levels at 58 k-points. Near the edges the fit misses a point that is left out of it by about 3 meV, on average.", "The bands have a gap of 2.55 eV, against a gap of 1.45 eV in r²SCAN with spin–orbit coupling.", "Within 0.3 eV of their bottom, the conduction bands have minima at Γ (one valley), at a point near k = (0.48, 0, −0.01) (2 valleys, 0.17 eV higher) and at Γ (one valley, 0.24 eV higher). Here k is in the reciprocal axes of the conventional cell. Valleys with a barrier of under 15 meV between them count as one."]}, "run_times": {"this_property": ["r²SCAN+SOC single point with band energies, 8 runs (10 atoms, 4×4×4 k-mesh): from 8 s (bands at 10 k-points) to 27 s (bands at 148 k-points) on 16 vCPUs (AMD EPYC), summing to 2.3 min.", "Gaussian-process model of a hybrid's correction to the bands, 3 runs: 2 to 3 s each on 4 vCPUs (AMD EPYC), summing to 7 s.", "HSE06+SOC single point with band energies, 2 runs (10 atoms, 3×3×3 k-mesh, light settings): 52 s (bands at 20 k-points) and 54 s (bands at 28 k-points) on 16 vCPUs (AMD EPYC).", "BoltzTraP2, band interpolation and Boltzmann transport (10 atoms, 7 bands, 592 irreducible k-points): 8 s on 4 vCPUs (AMD EPYC).", "BoltzTraP2, band interpolation and search for valleys (10 atoms, 7 bands, 592 irreducible k-points): 7 s on 4 vCPUs (AMD EPYC).", "Together these used 67 vCPU-minutes."]}}